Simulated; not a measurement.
{"formula": "CsKCd2F6", "space_group": "P4/mmm", "property": "effective masses", "method": {"name": "r²SCAN without spin–orbit coupling or phonons, as the bare bands' conductivity masses, averaged over each edge's carriers at 300 K", "program": "The DFT code and BoltzTraP2 26.3.1", "known_error": "In our tests against HSE06 with spin–orbit coupling, r²SCAN's mean masses were 8% off for the electrons of 12 semiconductors and 13% off for the holes of nine, which were mostly too light."}, "notes": ["A carrier's mass is the harmonic mean over directions.", "The distance to the next band is the least at one k-point, among the states within 0.1 eV of the edge.", "The remaining notes are on the crystal's structure and ground state.", "The gap of a halide in r²SCAN is typically 25 to 35% too narrow, by our tests."], "values": {"electron_mass_mₑ": 0.45, "electron_density_of_states_mass_mₑ": 0.44, "effective_density_of_conduction_states_at_300_K_per_cm3": 7.4e+18, "conduction_bottom_at": "Γ", "distance_to_the_next_conduction_band_eV": 2.15, "hole_mass_mₑ": 1.1, "hole_masses_by_direction_mₑ": {"in the ab plane": 1.2, "along c": 0.89}, "hole_density_of_states_mass_mₑ": 5.5, "effective_density_of_valence_states_at_300_K_per_cm3": 3.2e+20, "valence_top_at": "M", "distance_to_the_next_valence_band_eV": 0.0}, "structure": {"cell": {"a": 4.429, "c": 8.852}, "sites": [["Cs", "1a", 0, 0, 0], ["K", "1b", 0, 0, 0.5], ["Cd", "2h", 0.5, 0.5, 0.2532], ["F", "1c", 0.5, 0.5, 0], ["F", "1d", 0.5, 0.5, 0.5], ["F", "4i", 0, 0.5, 0.2613]], "relaxed_in": "r²SCAN", "starting_structure": "a calculated one, made by putting other elements into a structure from the Materials Project or the Crystallography Open Database and relaxing it with the learned potential PET-OMat"}, "ground_state": {"method": "r²SCAN", "program": "dft", "energy_above_hull_meV_per_atom": 12, "magnetic_order": "none"}, "run_times": {"this_property": ["r²SCAN single point with band energies, 2 runs (10 atoms, 75 k-points): 10 s (bands at 82 k-points) and 13 s (bands at 40 k-points) on 4 vCPUs (Intel Xeon).", "r²SCAN single point with band energies, 4 runs (10 atoms, 75 k-points): from 8 s (bands at 184 k-points) to 14 s (bands at 320 k-points) on 16 vCPUs (Intel Xeon), summing to 40 s.", "BoltzTraP2, band interpolation and Boltzmann transport (10 atoms, 4 bands, 513 irreducible k-points): 13 s on 4 vCPUs (AMD EPYC).", "Together these used 13 vCPU-minutes."]}}